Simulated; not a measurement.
{"material": "amorphous Zr₂Al₂O₇", "defect": "F in place of O", "method": "These results are calculated by density functional theory, in the hybrid HSE06 unless a key names another functional. The film is modelled by 6 periodic cells, with no surface, which were chosen from 8 for a low energy and a wide gap. First the learned potential PET-MAD-S 1.6 quenched them from the melt at about 60 K/ps, with springs to keep hot anions from pairing. r²SCAN then aged each by keeping whichever of over 100 local disturbances lowered it, and r²SCAN+rVV10 relaxed it to zero stress. Plain r²SCAN then relaxed its atoms once more. Each site is a random O atom of a cell. The film only relaxes about the defect, and isn't melted or annealed with it, so an impurity that was there during growth may be bonded otherwise. Our plane-wave PAW DFT code relaxed each charge at fixed volume and spin, first in r²SCAN (500 eV) from distorted starts and from the neighbouring charges' structures, and then in HSE06 (450 eV) from the best of those, at Γ. Spin–orbit coupling and zero-point motion are left out. Charged cells have Kumagai and Oba's correction, and vertical levels that of Gake et al., both in our own code, with the film's dielectric constants from perturbation theory in r²SCAN, at Γ in one to three of its cells. A carrier that is trapped away from the defect gets a point charge of its own, even in a neutral cell. With a distant carrier the correction is rough, and can be off by more than the error stated below.", "known_error": "In our tests, mostly on vacancies, H and main-group guests in oxides and nitrides, a site's thermodynamic level in HSE06 moved by 0.05 eV in VASP at the same structures (root mean square), by 0.2 in a cell four times as large, and by 0.2 with 60% more starts, which moved a mean of six sites by 0.1. Most hardly moved, and a few by 1 eV or more. Those starts moved HSE06's vertical levels by 0.4 eV, and formation energies in both HSE06 and r²SCAN by 0.2, apart from two sites in Si₃N₄. Where we compared them, HSE06's gaps of such cells lay from about 1.5 eV under measured ones (SiO₂ and AlN) to about 1 over (Nb₂O₅), so whether a level near an edge is in a real film's gap isn't settled.", "check_against_measurements": "In HSE06, eleven vertical levels in amorphous oxides were 0.9 eV from measured absorption, photoemission and detrapping energies (root mean square), which misses our bar of 0.6, though an absorption also has the attraction that these leave out. The error in a change was 1.2 eV, against 2.1 for predicting none. HSE06's thermodynamic levels in two silicate glasses failed against redox potentials in melts: under 80% of pairs were in order, and changes were worse than predicting none. A melt compensates each charge and these cells don't, and the errors follow the defect's charge, by about 1 eV for each unit.", "definitions": "A level is the Fermi level at which two relaxed charges are equal in energy, whatever barrier lies between them. A vertical level keeps the atoms of its first charge, and has no attraction between electron and hole. Each method's edges are its own highest filled and lowest empty levels of the same cell with nothing added. They can be tail states, and they and the film's own traps can lie on the miscoordinated atoms that a fast quench leaves. U is the level at which a charge gains an electron less that at which it loses one. It is given only at sites where every carrier is on or beside the defect, so its mean needn't be the difference of the mean levels. A carrier counts as spread if under about half of it lies in a sphere of 15 atoms' volume. So small a cell can't hold a shallow, hydrogen-like state. A state with no unpaired electron is spin-restricted. Each method has its own state of each charge, which is the lowest that it found, except that one with a spread carrier has to be 0.7 eV lower to count, and one with a carrier trapped elsewhere 0.5 eV. Charges that weren't tried can be lower, as the film itself can trap further carriers. A bond is any contact within 0.45 Å of the covalent radii's sum that no third atom bridges at over 80°. But two cations, or two anions, that have two N or O neighbours in common count as bonded only if they share a filled orbital near the gap. Formation energies have the Fermi level at the method's own valence edge, and exchange atoms with F₂ molecules and O₂ molecules. They leave out what the glass itself gained, where undoing the defect shows a gain. An atom's spin or share is that in its Voronoi cell. Where a state lists contacts between the film's cations, two that have an N or O neighbour in common appear only if they share a filled orbital near the gap. A real bond can be missing from that list.", "charges_tried": ["+1", "0", "−1"], "site": "6 of 6", "place_angstrom": [10.13, 4.37, 7.55], "bonds_of_the_O_that_was_there_in_r2scan": "Al at 1.75, Zr at 2.09, Zr at 2.18 Å", "the_host_cells_atoms_by_number_of_bonds_in_r2scan": {"Al": {"4": 12, "5": 7, "6": 1}, "O": {"2": 2, "3": 62, "4": 5, "5": 1}, "Zr": {"5": 2, "6": 11, "7": 6, "8": 1}}, "structure_before_relaxing_made_from_the_r2scan_host": {"lattice_angstrom": [[11.048, -0.117, -0.36], [-0.117, 11.041, 0.111], [-0.36, 0.111, 11.042]], "positions_angstrom": {"Al1": [9.02, 8.22, 4.74], "Al2": [2.65, 10.62, 2.35], "Al3": [5.67, 11.03, 6.75], "Al4": [3.94, 6.44, 6.28], "Al5": [9.62, 8.71, 8.34], "Al6": [8.91, 4.61, 0.63], "Al7": [7.13, 10.67, 3.68], "Al8": [0.46, 10.47, 6.82], "Al9": [2.37, 8.99, 0.42], "Al10": [9.7, 0.18, 9.19], "Al11": [9.42, 9.19, 0.56], "Al12": [5.94, 4.72, 7.82], "Al13": [8.61, 5.56, 3.72], "Al14": [2.95, 0.6, 6.79], "Al15": [5.96, 3.73, -0.02], "Al16": [3.17, 3.67, 6.39], "Al17": [4.29, 1.49, 4.34], "Al18": [1.43, 1.29, 10.84], "Al19": [8.94, 4.15, 6.28], "Al20": [6.25, 3.6, 3.49], "O21": [9.26, 1.82, 7.86], "O22": [4.35, 4.64, -0.03], "O23": [7.74, 8.59, 0.64], "O24": [0.22, 1.42, 3.34], "O25": [2.82, 5.28, 5.41], "O26": [0.23, 1.05, 9.61], "O27": [1.49, 5.88, 9.6], "O28": [1.78, 10.68, 0.77], "O29": [10.72, 8.59, 4.51], "O30": [8.55, 9.6, 3.78], "O31": [1.68, 7.55, 1.0], "O32": [3.62, 2.22, 7.44], "O33": [5.72, 3.59, 1.79], "O34": [7.41, 3.96, 7.15], "O35": [0.45, 3.9, 3.93], "O36": [9.65, 5.37, 5.15], "O37": [1.59, 2.4, 1.07], "O38": [5.91, 9.32, 3.54], "O39": [2.02, 10.0, 6.14], "O40": [4.87, 10.57, 10.47], "O41": [3.09, 2.7, 4.82], "O42": [5.23, 8.0, 10.44], "O43": [5.68, 3.58, 9.15], "O44": [5.26, 7.21, 1.98], "O45": [4.41, 4.82, 7.06], "O46": [6.75, -0.06, 1.81], "O47": [1.39, 3.78, 6.79], "O48": [5.86, 2.08, 4.12], "O49": [8.96, 2.95, 1.48], "O50": [6.36, 1.15, 7.88], "O51": [6.65, 2.02, -0.24], "O52": [7.15, 5.06, 0.29], "O53": [8.7, 8.13, 6.46], "O54": [7.9, 3.97, 3.88], "O55": [1.0, 6.65, 3.8], "O56": [8.74, 3.92, 9.99], "O57": [5.43, 5.19, 3.74], "O58": [5.74, 6.82, 6.0], "O59": [4.36, 0.34, 5.65], "O60": [9.51, 10.76, 1.37], "O61": [3.49, 7.51, 7.73], "O62": [1.48, 9.86, 3.4], "O63": [1.16, 7.09, 6.46], "O64": [2.97, 2.02, 10.27], "O65": [9.52, 2.61, 5.52], "O66": [2.39, 8.85, 9.79], "O67": [6.97, 10.97, 5.52], "O68": [7.81, 7.06, 4.05], "O69": [10.34, 8.38, 1.8], "O70": [2.74, 4.47, 2.14], "O71": [0.64, 3.54, 9.71], "O72": [1.23, 1.02, 7.15], "O73": [7.97, 8.18, 8.98], "O74": [3.69, 7.66, 4.8], "O75": [0.21, 9.27, 8.04], "O76": [6.46, 6.23, 8.55], "O77": [0.48, 5.0, 0.7], "O78": [8.52, 1.05, 3.35], "O79": [5.72, 9.39, 7.47], "O80": [10.39, -0.08, 5.23], "O81": [10.4, 7.07, 8.55], "O82": [3.71, 9.41, 1.6], "O83": [3.69, 10.89, 8.27], "O84": [8.41, 0.96, 10.11], "O85": [9.07, 6.34, 10.84], "O86": [3.33, 1.05, 2.92], "O87": [9.8, 9.58, 10.03], "O88": [9.45, 5.4, 2.22], "O89": [9.04, 10.43, 7.76], "Zr90": [1.86, 2.72, 3.06], "Zr91": [5.63, 7.43, 3.99], "Zr92": [5.73, 9.27, 1.1], "Zr93": [1.75, 8.39, 4.85], "Zr94": [8.14, 1.14, 1.0], "Zr95": [4.26, 9.05, 9.01], "Zr96": [6.95, 7.81, 7.28], "Zr97": [9.71, 2.69, 3.41], "Zr98": [2.29, 4.18, 0.01], "Zr99": [0.23, 2.64, 8.04], "Zr100": [0.19, 6.7, 1.95], "Zr101": [4.57, 1.44, 9.24], "Zr102": [10.38, 5.26, 9.42], "Zr103": [4.54, 5.3, 1.92], "Zr104": [7.62, 2.53, 8.98], "Zr105": [0.82, 5.32, 5.46], "Zr106": [10.43, 10.3, 3.2], "Zr107": [8.82, 0.69, 6.12], "Zr108": [1.4, 7.54, 8.45], "Zr109": [7.1, 7.05, 10.41], "F110": [10.13, 4.37, 7.55]}}, "gap_in_hse06_ev": 5.43, "gap_in_r2scan_ev": 4.22, "levels": [{"charges": "+1/0", "above_valence_edge_in_hse06_ev": 4.61, "below_conduction_edge_in_hse06_ev": 0.82, "above_valence_edge_in_r2scan_ev": 3.71, "notes_on_hse06": ["Here a carrier lies mainly on the film's atoms beyond the defect's first neighbours at charge 0, in a trap that the film has anyway or that the defect made."]}, {"charges": "0/−1", "above_valence_edge_in_hse06_ev": 5.32, "below_conduction_edge_in_hse06_ev": 0.11, "above_valence_edge_in_r2scan_ev": 4.09, "notes_on_hse06": ["Here a carrier lies mainly on the film's atoms beyond the defect's first neighbours at charge 0, in a trap that the film has anyway or that the defect made."]}], "vertical_levels": [{"from_charge": "−1", "to_charge": "0", "above_valence_edge_in_hse06_ev": 2.55, "below_conduction_edge_in_hse06_ev": 2.89}], "states_in_hse06": [{"charge": "+1", "unpaired_electrons": 0, "lowest_of_the_charges_tried_at_fermi_levels": "below 4.61 eV", "formation_energy_in_hse06_ev": -3.81, "formation_energy_in_r2scan_ev": -3.0, "correction_included_in_hse06_ev": 0.1, "bonds_of_the_added_F": "Al at 1.89, Zr at 2.29, Zr at 2.34 Å", "unpaired_electrons_tried_in_either_method": [0], "starts": {"HSE06": 1, "r²SCAN": 7}, "largest_force_ev_per_angstrom": 0.019, "relaxed_positions_of_atoms_that_moved_over_0.15_angstrom": {"Al19": [8.76, 4.08, 6.03], "O54": [7.9, 4.03, 4.14], "F110": [9.95, 4.37, 7.47]}}, {"charge": "0", "unpaired_electrons": 1, "carriers": "some trapped elsewhere in the film", "lowest_of_the_charges_tried_at_fermi_levels": "above 4.61 eV and below 5.32 eV", "formation_energy_in_hse06_ev": 0.81, "formation_energy_in_r2scan_ev": 0.71, "bonds_of_the_added_F": "Al at 1.89, Zr at 2.29, Zr at 2.34 Å", "atoms_with_most_spin": [{"atom": "Zr91", "spin": 0.35, "from_the_added_atom_angstrom": 6.2, "bonds": "O at 2.04, O at 2.11, O at 2.12, O at 2.16, O at 2.24, O at 2.27 Å"}, {"atom": "Zr96", "spin": 0.29, "from_the_added_atom_angstrom": 4.6, "bonds": "O at 2.01, O at 2.02, O at 2.04, O at 2.07, O at 2.12 Å"}], "other_minima": [{"uncorrected_energy_over_this_in_hse06_ev": 0.11, "unpaired_electrons": 1}, {"uncorrected_energy_over_this_in_hse06_ev": 1.0, "unpaired_electrons": 1, "carriers": "on or beside the defect"}], "unpaired_electrons_tried_in_either_method": [1], "starts": {"HSE06": 4, "r²SCAN": 12}, "largest_force_ev_per_angstrom": 0.007, "relaxed_positions_of_atoms_that_moved_over_0.15_angstrom": {"Al19": [8.76, 4.07, 6.02], "O33": [5.85, 3.66, 1.82], "O45": [4.26, 4.78, 7.21], "O54": [7.93, 4.0, 4.13], "O58": [5.7, 6.58, 6.09], "Zr91": [5.68, 7.43, 4.15], "F110": [9.93, 4.36, 7.48]}}, {"charge": "−1", "unpaired_electrons": 0, "carriers": "on or beside the defect", "lowest_of_the_charges_tried_at_fermi_levels": "above 5.32 eV", "formation_energy_in_hse06_ev": 6.13, "formation_energy_in_r2scan_ev": 4.8, "correction_included_in_hse06_ev": 0.07, "bonds_of_the_added_F": "Al at 1.87, Zr at 2.23, Zr at 2.40 Å", "shortest_new_or_shortened_unbridged_contacts_between_the_films_cations": ["Al13–Al19 at 2.75 Å"], "other_minima": [{"uncorrected_energy_over_this_in_hse06_ev": -0.48, "unpaired_electrons": 2, "carriers": "some trapped elsewhere in the film"}], "unpaired_electrons_tried_in_either_method": [0, 2], "starts": {"HSE06": 2, "r²SCAN": 17}, "largest_force_ev_per_angstrom": 0.025, "relaxed_positions_of_atoms_that_moved_over_0.15_angstrom": {"Al1": [9.31, 8.08, 4.75], "Al7": [7.23, 10.52, 3.67], "Al8": [0.4, 10.34, 6.64], "Al13": [8.74, 5.64, 3.81], "Al19": [8.75, 4.21, 6.16], "O29": [10.94, 8.99, 4.82], "O30": [8.68, 9.5, 3.83], "O31": [1.48, 7.62, 0.98], "O35": [0.38, 4.02, 3.87], "O36": [10.19, 6.6, 4.2], "O38": [5.98, 9.22, 3.44], "O47": [1.22, 3.84, 6.76], "O48": [5.81, 2.24, 4.2], "O54": [7.91, 4.04, 3.72], "O55": [1.44, 6.8, 3.73], "O65": [9.3, 2.61, 5.5], "O68": [7.71, 7.04, 4.21], "O74": [3.8, 7.73, 4.93], "O80": [10.33, 0.15, 5.25], "O83": [3.87, 10.88, 8.18], "Zr93": [1.92, 8.49, 4.85], "Zr96": [7.03, 7.71, 7.17], "Zr100": [0.16, 6.73, 2.18], "Zr105": [0.77, 5.5, 5.36], "F110": [9.97, 4.4, 7.55]}}]}